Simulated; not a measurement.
{"formula": "Ca2V3O8", "space_group": "P6_3", "property": "band gap", "method": {"name": "HSE06, without phonons or spin–orbit coupling", "program": "dft", "known_error": "In our tests on seven magnetic oxides of Ti or V, HSE06's gap was 0.9 to 2.2 eV wider than the measured one."}, "notes": ["Whether the gap is direct is judged in the zone of the magnetic cell, which is twice as large as the crystal's primitive cell and folds its bands.", "Excitations within a partly filled d shell can absorb light far below this gap.", "The remaining notes are on the crystal's structure and ground state.", "r²SCAN+U can choose the wrong magnetic order, or give one to a crystal that really has none.", "A U can give moments to a compound with one d electron that really has none, as it does the metal SrVO₃, and VO₂, whose ions really pair."], "caution": "The crystal's structure or ground state is in some doubt; see the notes after the results.", "values": {"band_gap_eV": 3.04, "gap_type": "indirect", "least_direct_gap_eV": 3.13, "sizes_of_the_largest_moments_within_atomic_spheres_μB": {"V": 0.76}}, "structure": {"cell": {"a": 5.962, "c": 10.506}, "sites": [["Ca", "2b", "1/3", "2/3", 0], ["Ca", "2b", "1/3", "2/3", 0.4158], ["V", "6c", 0.1484, 0.3265, 0.6904], ["O", "2a", 0, 0, 0.091], ["O", "2b", "1/3", "2/3", 0.7876], ["O", "6c", 0.0429, 0.5347, 0.589], ["O", "6c", 0.137, 0.8284, 0.2832]], "relaxed_in": "r²SCAN+U (U = 1 eV on V)", "starting_structure": "a calculated one from the Alexandria database"}, "ground_state": {"method": "r²SCAN+U", "program": "dft", "energy_above_hull_meV_per_atom": 129, "band_gap_eV": 1.43, "magnetic_order": "antiferromagnetic"}, "notes_on_the_results": {"notes": ["The remaining notes are on the crystal's structure and ground state.", "Another structure of this formula, one from the Materials Project in space group C2/m, lies 106 meV per atom below the crystal."]}, "run_times": {"this_property": ["HSE06 single point with band energies (52 atoms, 12 k-points, bands at 6 k-points, spin-polarised): 3.2 min on 32 vCPUs (AMD EPYC)."]}}